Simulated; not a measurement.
{"material": "amorphous Nb₀.₉Zr₀.₁O₂.₄₅ on monolayer WS₂", "family": "amorphous insulators on monolayer channels", "design": {"channel": "WS2", "host": "Nb", "guest": "Zr", "share": 0.1, "nitrogen": 0}, "what": "one periodic stack of amorphous Nb₀.₉Zr₀.₁O₂.₄₅ and monolayer WS₂, with two interfaces", "formula": "Nb28W12Zr3H8O80S24", "method": "A stack is periodic, with one perfect trigonal prismatic sheet of 12 formula units between the two faces of a film of the insulator. The film was melted and quenched alone by the learned potential PET-MAD, with every mass set to 25 u, and four hydrogens on each face, which extra anions balance (two H₂O in an oxide). Restraints kept it within 21 Å, the anions apart, and each hydrogen on an anion near its face. That potential, with D3's dispersion, laid the sheet on the film and set the stack's height. Then r²SCAN+rVV10 relaxed its atoms for up to about eight steps at Γ, and r²SCAN at one other k-point lined up the sheet and the film's middle by the potentials at their atoms. The insulator's edges are medians over 6 cells of the glass alone, which PET-MAD quenched and r²SCAN relaxed. They are from PBE0 with 1/ε∞ of exact exchange, in one snapshot of PET-MAD's zero-point and 300 K vibrations. The sheet is cut from the 2H crystal, as r²SCAN+rVV10 relaxes that. Its edges are the free sheet's in HSE06, each moved as spin–orbit coupling moves r²SCAN's. The code is our DFT code, but for the crystal, the spin–orbit shifts and the glass's ε∞, which are VASP's.", "check_against_measurements": {"summary": "This method failed its check, against 20 barriers for holes by photoemission on MoS₂ and WS₂ of one or more layers. A change of insulator was 1.31 eV off (root mean square), where 0.5 was allowed and predicting no change gives 1.28. The values were 1.0 eV off, and the worst, one each of TiO₂ and ZnO, 2.5 eV. Three changes of channel on silica were 0.95 eV off, against 0.57. Six conduction edges by internal photoemission were from 0.4 eV too low to 1.4 eV too high. These figures are from before hydrogen was tethered to the anions in the melt. The channel's gap, which the barrier for electrons subtracts, is unchecked, as are the density, the permittivity and the bonds.", "properties": {}}, "caveats": ["The barriers rest on the dipoles of the film's faces, which the potential and the assumed amount of hydrogen set, and the standard errors leave that out. The potential feels no long-range field, and nothing keeps a film unpolarised. So a stack's barriers are for the film's middle, between faces whose own can differ by 2 eV. An insulator that is grown on a sheet may meet it quite differently, and its screening of the sheet's gap isn't included.", "A stack has a gap if r²SCAN gives it over 0.3 eV at its one k-point. The others are averaged in, and the mean is unsound if they are the majority.", "By our own rule, a cell is partly crystallised if its cations' strongest Bragg peak is over half a perfect crystal's. Glassy ones have 0.15 to 0.4 of it, and some lie between.", "The hybrid's gaps of these glasses can miss those of real films by about 2 eV either way. Silica's is 9.9 eV against a measured 8.9 (Afanas'ev and Stesmans, 2000).", "The quick quench leaves defects in some films, such as molecules of water, or silicon with under four anions."], "this_stack": {"electron_barrier_ev": -0.119, "hole_barrier_ev": 3.409, "r2scan_gap_at_one_k_point_ev": 1.218}, "mean_of_all_stacks": {"electron_barrier_ev": 0.109, "hole_barrier_ev": 3.181, "percent_with_a_gap": 100.0}, "partly_crystallised": false, "strongest_bragg_peak_of_the_cations": 0.338, "closest_pair_across_without_hydrogen": {"atoms": "S–O", "angstrom": 2.92}, "hydrogens_on_no_anion": 0, "oxygens_with_two_or_more_hydrogens": 2, "quench_ps": 15.0, "structure_from_learned_potential": {"lattice_angstrom": [[10.97, 0.0, 0.0], [-5.485, 9.5, 0.0], [0.0, 0.0, 22.574]], "sites_fractional": [["W", 0.1649, 0.6587, 0.0756], ["S", 0.8311, 0.3251, 0.0069], ["S", 0.8307, 0.3256, 0.1452], ["W", 0.3311, 0.9918, 0.0759], ["S", 0.9982, 0.6595, 0.0073], ["S", 0.9981, 0.6584, 0.1442], ["W", 0.1642, 0.1589, 0.0766], ["S", 0.8307, 0.8248, 0.0071], ["S", 0.8314, 0.8249, 0.1454], ["W", 0.3318, 0.4918, 0.0766], ["S", 0.9962, 0.1566, 0.0079], ["S", 0.9966, 0.1581, 0.1458], ["W", 0.498, 0.8254, 0.0755], ["S", 0.1647, 0.4904, 0.0072], ["S", 0.1639, 0.4924, 0.1453], ["W", 0.4969, 0.325, 0.0765], ["S", 0.1645, 0.9923, 0.0072], ["S", 0.1645, 0.9922, 0.145], ["W", 0.6638, 0.658, 0.0762], ["S", 0.3306, 0.325, 0.0072], ["S", 0.3307, 0.3252, 0.1461], ["W", 0.8298, 0.9912, 0.0766], ["S", 0.4977, 0.6579, 0.0068], ["S", 0.4983, 0.6602, 0.1456], ["W", 0.664, 0.1588, 0.0755], ["S", 0.331, 0.8252, 0.0063], ["S", 0.3318, 0.8253, 0.1445], ["W", 0.8309, 0.4916, 0.0758], ["S", 0.4971, 0.1591, 0.0064], ["S", 0.4974, 0.158, 0.1452], ["W", 0.9979, 0.8253, 0.0762], ["S", 0.6629, 0.4911, 0.0074], ["S", 0.6652, 0.4918, 0.1453], ["W", 0.997, 0.3244, 0.0763], ["S", 0.665, 0.9918, 0.0063], ["S", 0.663, 0.9931, 0.1445], ["Nb", 0.9275, 0.4102, 0.5078], ["Nb", 0.0462, 0.973, 0.3575], ["O", 0.8748, 0.0105, 0.357], ["Nb", 0.4855, 0.3738, 0.5455], ["O", 0.9343, 0.2897, 0.6812], ["O", 0.8805, 0.8004, 0.3218], ["O", 0.4782, 0.6857, 0.3311], ["O", 0.7753, 0.4692, 0.786], ["O", 0.8245, 0.5957, 0.8949], ["O", 0.5128, 0.7211, 0.6353], ["O", 0.4059, 0.4787, 0.6003], ["Nb", 0.4089, 0.3138, 0.7796], ["O", 0.2245, 0.4632, 0.6689], ["O", 0.7027, 0.1066, 0.7343], ["Nb", 0.6164, 0.2666, 0.4091], ["O", 0.8863, 0.8131, 0.4529], ["O", 0.5454, 0.312, 0.4785], ["O", 0.4172, 0.003, 0.685], ["O", 0.0105, 0.1517, 0.7442], ["O", 0.1629, 0.8147, 0.2544], ["Nb", 0.8233, 0.0792, 0.6863], ["Nb", 0.4863, 0.9654, 0.366], ["O", 0.5812, 0.3568, 0.6111], ["O", 0.8268, 0.0595, 0.4808], ["O", 0.513, 0.1056, 0.588], ["O", 0.9439, 0.9653, 0.6557], ["Nb", 0.5283, 0.6928, 0.5559], ["O", 0.5326, 0.871, 0.5405], ["O", 0.9059, 0.6832, 0.6408], ["O", 0.4174, 0.666, 0.7387], ["O", 0.6856, 0.1568, 0.3521], ["O", 0.6537, 0.6307, 0.3858], ["Nb", 0.6288, 0.0686, 0.5448], ["O", 0.003, 0.2657, 0.3929], ["Zr", 0.0686, 0.6812, 0.5952], ["Nb", 0.136, 0.0627, 0.6188], ["O", 0.0418, 0.8451, 0.7354], ["O", 0.114, 0.1148, 0.4237], ["O", 0.071, 0.3429, 0.5042], ["O", 0.0603, 0.9559, 0.8701], ["O", 0.2247, 0.3446, 0.7846], ["O", 0.5303, 0.3687, 0.8492], ["O", 0.3285, 0.1889, 0.5903], ["Nb", 0.1813, 0.3073, 0.4342], ["O", 0.8836, 0.5617, 0.2642], ["O", 0.1827, 0.7669, 0.5178], ["O", 0.1476, 0.5421, 0.7768], ["O", 0.5275, 0.2422, 0.7432], ["O", 0.8715, 0.0071, 0.8415], ["O", 0.5166, 0.519, 0.7747], ["Nb", 0.1935, 0.4076, 0.5777], ["Zr", 0.7289, 0.2666, 0.7891], ["Nb", 0.4669, 0.5773, 0.3942], ["O", 0.7004, 0.8887, 0.2541], ["Nb", 0.4496, 0.1847, 0.6579], ["O", 0.2905, 0.3443, 0.511], ["Nb", 0.0944, 0.4451, 0.8587], ["O", 0.6109, 0.0902, 0.461], ["O", 0.4446, 0.1121, 0.3838], ["O", 0.0798, 0.5673, 0.4498], ["O", 0.4092, 0.909, 0.293], ["Nb", 0.7138, 0.8478, 0.8142], ["O", 0.5449, 0.8558, 0.8247], ["O", 0.661, 0.7035, 0.8697], ["Nb", 0.476, 0.559, 0.6868], ["O", 0.1791, 0.7089, 0.6732], ["Nb", 0.6941, 0.5528, 0.833], ["O", 0.7496, 0.8911, 0.7279], ["O", 0.253, 0.1473, 0.8184], ["O", 0.9925, 0.4941, 0.8998], ["O", 0.1562, 0.8958, 0.6196], ["Nb", 0.8128, 0.1253, 0.4002], ["O", 0.0908, 0.2689, 0.8839], ["O", 0.0552, 0.997, 0.5412], ["O", 0.9389, 0.3204, 0.8021], ["O", 0.6638, 0.6263, 0.6793], ["O", 0.0631, 0.4878, 0.5839], ["O", 0.146, 0.0487, 0.2945], ["Nb", 0.8777, 0.9275, 0.508], ["O", 0.2797, 0.8397, 0.7858], ["Nb", 0.8649, 0.7807, 0.696], ["O", 0.2866, 0.607, 0.8703], ["O", 0.7932, 0.7243, 0.7804], ["O", 0.7399, 0.813, 0.5593], ["O", 0.4038, 0.3503, 0.6936], ["O", 0.6437, 0.3879, 0.3483], ["O", 0.895, 0.5953, 0.3893], ["Nb", 0.0953, 0.3725, 0.7289], ["Nb", 0.3543, 0.7224, 0.8018], ["Nb", 0.2257, 0.8795, 0.7069], ["O", 0.7904, 0.2661, 0.5515], ["O", 0.1257, 0.8732, 0.393], ["Nb", 0.2776, 0.6743, 0.4699], ["O", 0.6358, 0.9202, 0.3799], ["O", 0.2572, 0.5193, 0.42], ["O", 0.3543, 0.8286, 0.4179], ["O", 0.6513, 0.6229, 0.2746], ["O", 0.9086, 0.571, 0.5276], ["O", 0.653, 0.1842, 0.8646], ["O", 0.2485, 0.0887, 0.6931], ["Nb", 0.7887, 0.58, 0.322], ["Nb", 0.0787, 0.1459, 0.8232], ["Nb", 0.7007, 0.8172, 0.3215], ["O", 0.8154, 0.3252, 0.4373], ["O", 0.4843, 0.6906, 0.4623], ["O", 0.1061, 0.2243, 0.6102], ["O", 0.5886, 0.5604, 0.523], ["O", 0.7464, 0.0474, 0.6133], ["Zr", 0.0161, 0.7198, 0.4509], ["O", 0.3134, 0.6113, 0.5451], ["O", 0.3517, 0.3701, 0.3902], ["H", 0.6606, 0.6336, 0.2321], ["H", 0.146, 0.8921, 0.2637], ["H", 0.0764, 0.7264, 0.2621], ["H", 0.3082, 0.8623, 0.2769], ["H", 0.1364, 0.938, 0.8617], ["H", 0.6034, 0.1979, 0.8967], ["H", 0.889, 0.557, 0.898], ["H", 0.9766, 0.8685, 0.8806]]}, "structure_after_r2scan": {"lattice_angstrom": [[10.97, 0.0, 0.0], [-5.485, 9.5, 0.0], [0.0, 0.0, 22.574]], "sites_fractional": [["W", 0.1613, 0.6485, 0.0717], ["S", 0.8263, 0.3142, 0.0027], ["S", 0.8265, 0.3148, 0.1418], ["W", 0.3273, 0.9811, 0.0722], ["S", 0.9952, 0.6506, 0.0037], ["S", 0.9948, 0.648, 0.1411], ["W", 0.1603, 0.1487, 0.0725], ["S", 0.8275, 0.8154, 0.003], ["S", 0.8269, 0.8143, 0.1421], ["W", 0.3275, 0.481, 0.0718], ["S", 0.9918, 0.1458, 0.0036], ["S", 0.9929, 0.1478, 0.1424], ["W", 0.494, 0.815, 0.0714], ["S", 0.1599, 0.4793, 0.0026], ["S", 0.1604, 0.4812, 0.1412], ["W", 0.4928, 0.3145, 0.0724], ["S", 0.1609, 0.982, 0.0032], ["S", 0.1614, 0.9828, 0.1418], ["W", 0.6602, 0.648, 0.072], ["S", 0.3267, 0.314, 0.0023], ["S", 0.3269, 0.3153, 0.1421], ["W", 0.8259, 0.9809, 0.0728], ["S", 0.4941, 0.6478, 0.0022], ["S", 0.4934, 0.6486, 0.1414], ["W", 0.6602, 0.1482, 0.0719], ["S", 0.3274, 0.8154, 0.0019], ["S", 0.3281, 0.8143, 0.1412], ["W", 0.8273, 0.4817, 0.072], ["S", 0.4934, 0.1484, 0.0025], ["S", 0.4937, 0.1478, 0.1417], ["W", 0.9942, 0.8155, 0.0727], ["S", 0.6589, 0.4804, 0.003], ["S", 0.6605, 0.481, 0.1416], ["W", 0.9925, 0.3136, 0.0723], ["S", 0.6611, 0.9818, 0.002], ["S", 0.6587, 0.9821, 0.1412], ["Nb", 0.9305, 0.4146, 0.5081], ["Nb", 0.0461, 0.9762, 0.3608], ["O", 0.8736, 0.0127, 0.3608], ["Nb", 0.4856, 0.3757, 0.5471], ["O", 0.9414, 0.2927, 0.6808], ["O", 0.8814, 0.8043, 0.3249], ["O", 0.4776, 0.6872, 0.3333], ["O", 0.7768, 0.4752, 0.7861], ["O", 0.8362, 0.6168, 0.892], ["O", 0.5153, 0.725, 0.6365], ["O", 0.4074, 0.4816, 0.6019], ["Nb", 0.4102, 0.314, 0.7808], ["O", 0.2297, 0.4711, 0.6706], ["O", 0.7054, 0.1141, 0.7325], ["Nb", 0.6147, 0.2699, 0.4102], ["O", 0.8898, 0.8205, 0.454], ["O", 0.5412, 0.3124, 0.4796], ["O", 0.4156, 0.003, 0.6847], ["O", 0.0106, 0.1523, 0.7453], ["O", 0.1637, 0.8199, 0.2547], ["Nb", 0.826, 0.0827, 0.6868], ["Nb", 0.4851, 0.9668, 0.3663], ["O", 0.5844, 0.3604, 0.6123], ["O", 0.8218, 0.0625, 0.4831], ["O", 0.5199, 0.1108, 0.5896], ["O", 0.9448, 0.9663, 0.6563], ["Nb", 0.5312, 0.6964, 0.5572], ["O", 0.5355, 0.8744, 0.5415], ["O", 0.906, 0.6845, 0.6423], ["O", 0.4226, 0.6717, 0.7411], ["O", 0.6853, 0.1598, 0.3536], ["O", 0.6523, 0.6322, 0.3896], ["Nb", 0.6344, 0.073, 0.5452], ["O", 0.0008, 0.2701, 0.3962], ["Zr", 0.0698, 0.684, 0.5971], ["Nb", 0.1379, 0.0653, 0.622], ["O", 0.041, 0.8473, 0.7362], ["O", 0.1082, 0.116, 0.4285], ["O", 0.0712, 0.3438, 0.5072], ["O", 0.0577, 0.9514, 0.8671], ["O", 0.2276, 0.3433, 0.7838], ["O", 0.5337, 0.3684, 0.849], ["O", 0.3316, 0.19, 0.592], ["Nb", 0.1801, 0.3103, 0.4367], ["O", 0.8869, 0.5681, 0.2666], ["O", 0.1858, 0.7695, 0.5192], ["O", 0.1555, 0.5458, 0.7788], ["O", 0.5315, 0.2456, 0.7426], ["O", 0.8711, 0.0078, 0.8418], ["O", 0.5162, 0.5191, 0.7752], ["Nb", 0.1965, 0.4132, 0.5806], ["Zr", 0.7331, 0.2737, 0.7885], ["Nb", 0.4661, 0.5778, 0.3957], ["O", 0.7045, 0.8963, 0.2576], ["Nb", 0.4535, 0.1878, 0.6586], ["O", 0.2919, 0.3491, 0.5135], ["Nb", 0.0964, 0.4498, 0.8608], ["O", 0.6101, 0.0945, 0.4623], ["O", 0.444, 0.1128, 0.3839], ["O", 0.0805, 0.5696, 0.4515], ["O", 0.4071, 0.9056, 0.2941], ["Nb", 0.7125, 0.851, 0.8145], ["O", 0.5456, 0.862, 0.8265], ["O", 0.6563, 0.7036, 0.869], ["Nb", 0.4759, 0.5612, 0.6887], ["O", 0.175, 0.7084, 0.6759], ["Nb", 0.6941, 0.5566, 0.834], ["O", 0.7499, 0.8953, 0.7285], ["O", 0.2566, 0.1488, 0.8203], ["O", 0.9878, 0.4968, 0.897], ["O", 0.1578, 0.8984, 0.62], ["Nb", 0.8112, 0.1275, 0.402], ["O", 0.0889, 0.2672, 0.8819], ["O", 0.057, 0.0021, 0.5437], ["O", 0.9446, 0.3286, 0.8003], ["O", 0.6633, 0.6277, 0.6799], ["O", 0.0649, 0.4911, 0.5858], ["O", 0.1472, 0.0579, 0.2993], ["Nb", 0.8821, 0.9355, 0.5093], ["O", 0.2812, 0.8431, 0.7865], ["Nb", 0.8634, 0.7819, 0.697], ["O", 0.2866, 0.6128, 0.8727], ["O", 0.7906, 0.7269, 0.7805], ["O", 0.7442, 0.8162, 0.5594], ["O", 0.4041, 0.3514, 0.6947], ["O", 0.6427, 0.3923, 0.3502], ["O", 0.8957, 0.599, 0.391], ["Nb", 0.0983, 0.3746, 0.7307], ["Nb", 0.3563, 0.7267, 0.8041], ["Nb", 0.2252, 0.8808, 0.7088], ["O", 0.7954, 0.2692, 0.5523], ["O", 0.1285, 0.8774, 0.3952], ["Nb", 0.2801, 0.6788, 0.4721], ["O", 0.6339, 0.923, 0.3824], ["O", 0.2572, 0.5219, 0.4229], ["O", 0.354, 0.8304, 0.4192], ["O", 0.6529, 0.6277, 0.2762], ["O", 0.9105, 0.5745, 0.529], ["O", 0.6597, 0.1865, 0.8628], ["O", 0.2498, 0.09, 0.6954], ["Nb", 0.7894, 0.5844, 0.323], ["Nb", 0.0792, 0.1435, 0.8241], ["Nb", 0.701, 0.8211, 0.3239], ["O", 0.812, 0.3334, 0.4391], ["O", 0.4835, 0.6919, 0.4646], ["O", 0.1118, 0.2289, 0.613], ["O", 0.59, 0.5628, 0.5249], ["O", 0.7531, 0.0502, 0.6127], ["Zr", 0.0167, 0.7232, 0.4519], ["O", 0.315, 0.6158, 0.548], ["O", 0.347, 0.3693, 0.3914], ["H", 0.6641, 0.642, 0.2339], ["H", 0.1453, 0.8965, 0.2628], ["H", 0.0767, 0.7305, 0.2605], ["H", 0.3063, 0.8626, 0.277], ["H", 0.1388, 0.9389, 0.864], ["H", 0.6097, 0.1924, 0.8968], ["H", 0.8959, 0.5726, 0.8956], ["H", 0.9765, 0.8645, 0.8807]]}, "definitions": "The barrier for holes is the channel's valence edge less the insulator's, and that for electrons is the insulator's conduction edge less the channel's. By our own rule, the glass's valence edge passes over one filled level for every 20 anions, which in oxides usually puts it 0.2 to 0.7 eV under the highest, and with nitrogen can put it further. Its conduction edge passes over up to as many empty levels that are spread over fewer than ten atoms.", "run_times": ["r²SCAN and HSE06 on the channel in our DFT code, 2 runs (3 to 12 atoms): 22 to 28 s each on 16 vCPUs (AMD EPYC, Intel Xeon).", "melt, quench and vibrations of the glass with PET-MAD, 6 runs (100 atoms): 1,898 to 2,114 s each on 4 vCPUs (AMD EPYC).", "r²SCAN relaxation of the glass in our DFT code, 6 runs (100 atoms): 199 to 458 s each on 16 vCPUs (AMD EPYC).", "levels of the glass in our DFT code, once with HSE06 and twice with dielectric-dependent PBE0, 6 runs (100 atoms): 321 to 491 s each on 16 vCPUs (AMD EPYC, Intel Xeon).", "melt and quench of the film with PET-MAD, 16 runs (119 atoms): 1,903 to 3,352 s each on 4 vCPUs (AMD EPYC).", "relaxation of the sheet on the film with PET-MAD and D3, 16 runs (155 atoms): 372 to 665 s each on 4 vCPUs (AMD EPYC, Intel Xeon).", "r²SCAN+rVV10 relaxation of the stack in our DFT code, 16 runs (155 atoms): 57 to 175 s each on 16 vCPUs (AMD EPYC, Intel Xeon)."]}